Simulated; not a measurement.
{"formula": "SrMg3In9", "space_group": "C2/m", "property": "relaxed structure and formation energy", "method": {"name": "r²SCAN", "program": "dft", "known_error": "On alloys and other crystals with few anions or none in our tests, it missed measured formation enthalpies by 0.05 eV per atom and volumes by 1.5% on average. Its competing phases and elements may have used any of our builds. Put on one zero, their energies agreed within 0.13 meV per atom in nine of ten, but about one magnetic run in fifty ended in another state."}, "notes": ["A learned potential took the relaxation's first steps, and DFT finished it. No distortion of lower symmetry was looked for, except any that an order of spins or orbitals brings, so the crystal may be unstable against one.", "The hull is built from a list of measured and predicted phases of these elements, in the same method. Most of those were relaxed by a learned potential and then loosely by DFT, which in a few left the potential's cell as it was.", "The states at the Fermi level are averaged over about 0.1 eV.", "A label such as Mg1 counts that element's sites, in the structure's order.", "The formation energy is relative to fcc Sr (ferromagnetic in r²SCAN, unlike the real metal; the moments lower that metal by about 8 meV per Sr atom), hcp Mg and tetragonal In.", "Our list of phases has no other structure of this formula, so none was compared."], "structure": {"cell": {"a": 6.211, "b": 15.031, "c": 7.766, "beta": 112.29}, "sites": [["Sr", "2a", 0, 0, 0], ["Mg", "2d", 0, 0.5, 0.5], ["Mg", "4e", 0.25, 0.25, 0], ["In", "2c", 0, 0, 0.5], ["In", "8j", 0.0992, 0.3903, 0.2166], ["In", "8j", 0.1757, 0.1762, 0.3472]], "relaxed_in": "r²SCAN", "before_relaxation": {"source": "a calculated one from the Alexandria database", "space_group": "C2/m", "cell": {"a": 6.2, "b": 15.06, "c": 8.005, "beta": 112.4}, "sites": [["Sr", "2a", 0, 0, 0], ["Mg", "2d", 0, 0.5, 0.5], ["Mg", "4e", 0.25, 0.25, 0], ["In", "2c", 0, 0, 0.5], ["In", "8j", 0.0975, 0.3918, 0.2135], ["In", "8j", 0.1794, 0.1775, 0.3489]]}}, "values": {"formation_energy_eV_per_atom": -0.181, "energy_above_hull_meV_per_atom": 45, "cohesive_energy_eV_per_atom": 2.37, "band_gap_eV": 0.0, "states_at_fermi_level_per_eV_per_atom": 0.4, "unenhanced_sommerfeld_coefficient_mJ_per_K2_per_mol_of_atoms": 0.93, "density_g_per_cm3": 5.91, "volume_Å3_per_atom": 25.8, "magnetic_order": "none", "dimensions_of_bonding": 3, "is_polar": false, "nearest_neighbours_Å": {"Mg–In": 3.0, "In–In": 3.1, "Sr–In": 3.64}, "neighbours": {"Sr": "14 In at 3.64 to 3.88 Å and 6 Mg (2 at 3.95 and 4 at 4.07 Å)", "Mg1": "10 In (4 at 3.00, 2 at 3.11 and 4 at 3.27 Å) and 2 Sr at 3.95 Å [icosahedron]", "Mg2": "8 In at 3.04 to 3.18 Å, 2 Mg at 3.11 Å and 2 Sr at 4.07 Å [icosahedron]", "In1": "8 In (4 at 3.10 and 4 at 3.26 Å), 2 Mg at 3.11 Å and 2 Sr at 3.88 Å [icosahedron]", "In2": "3 Mg (1 at 3.00, 1 at 3.04 and 1 at 3.06 Å), 7 In at 3.10 to 3.48 Å and 2 Sr at 3.83 and 3.86 Å [distorted icosahedron]", "In3": "3 Mg (1 at 3.11, 1 at 3.18 and 1 at 3.27 Å), 6 In at 3.12 to 3.48 Å and 1 Sr at 3.64 Å"}, "lowest_mixture_of_other_formulas": [{"formula": "Mg3In4", "space_group": "Cmmm", "share_of_atoms": 0.385, "formation_energy_eV_per_atom": -0.123, "structure_is_by_analogy": true}, {"formula": "SrIn4", "space_group": "I4/mmm", "share_of_atoms": 0.385, "formation_energy_eV_per_atom": -0.407, "structure_is_from": "the Materials Project"}, {"formula": "Mg2In5", "space_group": "P4/mbm", "share_of_atoms": 0.231, "formation_energy_eV_per_atom": -0.096, "structure_is_by_analogy": true}], "energy_above_that_mixture_meV_per_atom": 45}, "notes_on_the_results": {"notes": ["The relaxed crystal is itself among the listed phases, one from Alexandria.", "No moments survive from a start with parallel spins."]}, "run_times": {"relaxation_and_ground_state": ["The learned potential PET-MAD, first guess at the structure, which DFT may not use (13 atoms): 14 s on 4 vCPUs (AMD EPYC).", "r²SCAN single point, 2 runs (13 atoms): 17 s (108 k-points, light settings) and 28 s (40 k-points, spin-polarised) on 4 vCPUs (AMD EPYC).", "r²SCAN single point, 2 runs (13 atoms): 12 s (108 k-points, spin-polarised, light settings) and 21 s (324 k-points) on 16 vCPUs (AMD EPYC).", "r²SCAN relaxation, 2 runs (13 atoms): 21 s (144 k-points, 7 steps) and 50 s (324 k-points, 9 steps) on 16 vCPUs (AMD EPYC).", "r²SCAN single point with band energies (13 atoms, 160 k-points, bands at 243 k-points): 24 s on 16 vCPUs (AMD EPYC).", "Together these used 38 vCPU-minutes."]}}